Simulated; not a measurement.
{"material": "amorphous B₆₁Si₂₈Zr₁₁ oxide", "nominal_atomic_percent": {"B": 22.63, "O": 62.89, "Si": 10.39, "Zr": 4.08}, "how_its_cells_were_made": "The learned potential PET-MAD-S 1.6 cooled 6 melts of about 98 atoms (starting temperature 3700 to 4400 K) at 100 to 120 K/ps, with its pressure corrected to DFT's, to 45% of their starting temperature, and then to 300 K in a few ps. VASP, in r²SCAN+rVV10 without spin, then relaxed each glass's atoms and volume at 0 K. Springs kept the hot anions from pairing. So fast a quench leaves more disorder than a real glass has, and the composition may really crystallise or unmix.", "cells": 6, "density": {"method": "The volume that VASP's r²SCAN+rVV10 gave after the learned potential's quench.", "known_error": "It was 4% from the measured density (root mean square) in 45 oxide glasses and dense films.", "g_per_cm3": 2.38}, "thermal_conductivity": {"method": "Calculated by the harmonic theory of Allen and Feldman, in r²SCAN+rVV10 without spin, by our plane-wave PAW DFT code. That relaxed each cell's atoms again at its volume, to 0.003 eV/Å, and found its force constants by perturbation theory, at 500 eV and Γ. They were interpolated to 4×4×4 wavevectors, with the long-ranged forces of the Born charges. A mode's diffusivity sums its couplings to the others by the heat flux, and we gave that sum's delta function a Gaussian's standard deviation of 1.7 to 1.8 meV, which is four spacings of the lower half of the modes. The modes have Bose–Einstein statistics, and the structure is frozen at every temperature. Anharmonicity, the long free paths of sound waves, any electrons' heat and a film's interfaces are left out.", "known_error": "It usually reads low, and it failed its check on films. For about 55 bulk oxide glasses at room temperature, it gave a median 0.8 of the measured value, and 0.65 to 1.1 for eight in ten. About a quarter of those were measured as diffusivities, which we multiplied by our own heat capacities. For 19 oxide and nitride films the median was 0.8 too, but that range was 0.5 to 1.6, and it predicted the changes between one laboratory's films no better than assuming none. In–Zn and In–Ga–Zn oxides read 0.45 to 0.75, and no oxide of Hf or Zr could be checked. Other temperatures are nearly unchecked, and the cold values can be much lower still, as Si₃N₄'s was at 100 K.", "numerical_tests": "In tests on three to fourteen oxide cells each, other k-points, a higher cutoff or HSE06 moved the value at 300 K by under 2%. Twice the atoms moved Al₂O₃'s by 2%, and SiO₂'s by −1 ± 8%. VASP's force constants, with our own sum, agreed within 3% in two cells.", "at_300_k_w_per_m_k": 0.597, "its_standard_error_over_the_cells": 0.009, "by_cell_at_300_k_w_per_m_k": {"1": 0.56, "2": 0.603, "3": 0.6, "4": 0.602, "5": 0.628, "6": 0.59}, "thermal_diffusivity_at_300_k_mm2_per_s": 0.344, "by_temperature_w_per_m_k": {"100 K": 0.324, "150 K": 0.424, "200 K": 0.497, "250 K": 0.552, "300 K": 0.597, "400 K": 0.666, "500 K": 0.716, "600 K": 0.751}}, "minimum_thermal_conductivity": {"method": "Cahill and Pohl's formula, for comparison, with the speeds of sound from Voigt's averages of VASP's r²SCAN+rVV10 elastic constants. For those a learned potential proposed how the ions follow a strain.", "known_error": "For about 75 oxides and nitrides, the value at 300 K was a median 1.0 times the measured one, and 0.7 to 1.6 for eight in ten. Such cells' Young's moduli average about a fifth under the measured ones, so the speeds are probably a tenth low.", "longitudinal_and_transverse_speeds_km_per_s": [4.46, 2.57], "at_300_k_w_per_m_k": 0.87, "at_high_temperature_w_per_m_k": 0.95}, "thermodynamics": {"method": "Our harmonic sums over the same r²SCAN+rVV10 modes of our DFT code, at constant volume.", "known_error": "They weren't checked against measurements. They leave out anharmonicity, expansion, the glass transition and the configurational entropy.", "heat_capacity_j_per_g_k": {"100 K": 0.285, "150 K": 0.421, "200 K": 0.538, "250 K": 0.641, "300 K": 0.729, "400 K": 0.869, "500 K": 0.971, "600 K": 1.04}, "vibrational_entropy_at_300_k_j_per_k_and_mole_of_atoms": 14.4, "zero_point_energy_mev_per_atom": 115.0}, "vibrations": {"method": "Our sums over the same harmonic r²SCAN+rVV10 modes and Allen–Feldman diffusivities of our DFT code, with the cells pooled. A participation ratio is 1 where all atoms share a mode's energy equally.", "known_error": "They weren't checked against measurements. In four cells of various glasses, VASP's wavenumbers agreed within about 5 cm⁻¹ (root mean square). So small a cell describes the lowest band poorly, and overstates a localised mode's participation ratio.", "columns": ["per cent of the modes", "their mean diffusivity in mm²/s", "per cent of the conductivity at 300 K", "their mean participation ratio at Γ", "per cent of the infrared intensity at Γ, by the Born charges of every cell"], "by_wavenumber_per_cm": {"0 to 100": [7.9, 0.634, 25.9, 0.39, 0.1], "100 to 200": [12.2, 0.45, 27.4, 0.38, 0.5], "200 to 300": [9.8, 0.347, 15.7, 0.36, 1.4], "300 to 400": [9.1, 0.281, 10.6, 0.37, 2.6], "400 to 500": [8.4, 0.237, 7.1, 0.37, 4.0], "500 to 600": [6.9, 0.193, 4.0, 0.35, 3.3], "600 to 700": [9.2, 0.158, 3.5, 0.23, 5.2], "700 to 800": [5.7, 0.189, 2.1, 0.28, 3.6], "800 to 900": [4.1, 0.158, 1.0, 0.23, 3.8], "900 to 1000": [4.5, 0.145, 0.8, 0.17, 8.0], "1000 to 1100": [3.9, 0.135, 0.5, 0.14, 9.2], "1100 to 1200": [4.0, 0.127, 0.3, 0.13, 9.6], "1200 to 1300": [3.2, 0.143, 0.2, 0.12, 13.9], "1300 to 1400": [5.3, 0.276, 0.5, 0.16, 19.7], "1400 to 1500": [4.1, 0.336, 0.3, 0.16, 11.1], "1500 to 1600": [1.6, 0.266, 0.1, 0.09, 3.8], "1600 to 1700": [0.1, 0.239, 0.0, 0.05, 0.3]}}, "dielectric_response": {"method": "Perturbation theory in r²SCAN+rVV10 by our DFT code, on a shifted 2×2×2 mesh, with the ions' part from the harmonic modes at Γ. One soft mode can dominate that part in a cell, so these are medians over every cell.", "known_error": "These weren't themselves checked against measurements. In 356 oxide cells both constants were a median 2% above those of a method in VASP, whose static constant erred by about 25% against measured oxides. That one was 1.6 to 1.8 times too high for five of nine films with much La or Zr, and only 0.4 to 0.6 of the four highest measured constants, those of Nb₂O₅, SrTa₂O₆, LaLuO₃ and a bismuth borate.", "electronic_dielectric_constant": 2.38, "static_dielectric_constant": 4.7, "mean_born_charges_e": {"B": 2.29, "O": -1.66, "Si": 3.38, "Zr": 4.37}}, "run_times": ["r²SCAN+rVV10 relaxation, perturbation theory with a field and Allen–Feldman sums in our DFT code, 6 runs (97 to 100 atoms): 350 to 514 s each on 16 vCPUs (AMD EPYC)."]}